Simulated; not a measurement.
{"series": "A molecule breaks one of a surface atom's bonds (the etchant: H₂O; the surface: amorphous Si₂N₂O with 1.7 NH₂, 3.4 OH and 3.4 NH per nm²; the site: 1; the bond: to *O (a back bond); the atom's end groups: (OH)₂; the atom's bonds to the solid: 2; the earlier steps: 1 × H₂O)", "what_changes": "the proton's relay", "about": "These values are gathered from the members' own records, and the series may have further members that aren't given here. A pair of members is compared in the methods that have both. The methods disagree on it if two put it in opposite orders, each by more than any stated margin, and it's otherwise too close to tell if one is within that margin. Signs are counted likewise. A percentage is null where the mean size is within the margin. Agreement between methods doesn't show that they're right.", "quantities": [{"quantity": "the barrier from the lowest earlier minimum on the surface to the saddle, in eV"}, {"quantity": "the largest rise on the whole way from the reactants to the products, any desorption included, in eV"}, {"quantity": "the saddle's energy from the gas, in eV"}, {"quantity": "the adsorption energy, in eV", "methods_and_checks": ["Plane-wave PAW DFT on slabs in VASP 6.6.1, with no zero-point terms. A learned potential proposed the structures, r²SCAN+rVV10 converged them, and any other method is a single point on those. Where 17 saddles from the same search were set against experiments, mostly for small molecules on silicon and metals, r²SCAN+rVV10's energy from the gas was off by 0.38 eV on average (70% of their mean size), and too low in 16. Against seven measured activation energies of eliminations from silanes, halodisilanes and germanes in the gas, r²SCAN+rVV10 with zero-point terms was off by 0.18 eV on average (8%), and missed our mark on the changes between like reactions (0.28 eV off, or about 100% of their mean size). On those molecules ωB97M-V (7%) and CCSD(T) (5%) met our marks. The highest step of one atom's removal didn't predict the measured activation energies of eight whole etches of Si and SiO₂, and missed our mark. Three of those, all by halogens or their atoms, had a stage for which no path to a stable product was found, and the other five were off by 0.8 eV on average (about 80%). These checks, and any counts of repeated searches, are from calculations in our DFT code, another code. The quickest 26 of 28 steps that were searched afresh in both codes had the same sort of outcome, though in one a search found only a part of the path. Their r²SCAN+rVV10 barriers and other energies differed by a mean 0.018 eV (under 2%), and by at most 0.05 eV but for two reaction energies (0.13 and 0.28 eV), whose searches probably found different products. The other 2 weren't compared. RPBE has no dispersion term, so can put a state that dispersion binds, as it does a large adsorbed molecule, far too high. The methods' agreement is therefore also counted without it."], "members": [{"member": "H₂O", "note": "Its own record lists a doubt. Its path starts after some of the surface's atoms have changed their bonds, whose barrier wasn't calculated.", "r²SCAN+rVV10": -1.59, "HSE06-D3(BJ)": -1.52, "rev-vdW-DF2": -1.5, "RPBE": -0.71}, {"member": "a group of the surface", "note": "Its own record lists a doubt.", "r²SCAN+rVV10": -0.75, "HSE06-D3(BJ)": -0.73, "rev-vdW-DF2": -0.73, "RPBE": -0.43}, {"member": "none", "note": "Its own record lists a doubt.", "r²SCAN+rVV10": -0.75, "HSE06-D3(BJ)": -0.73, "rev-vdW-DF2": -0.73, "RPBE": -0.43}], "agreement": {"margin": 0.03, "all methods but RPBE": {"on_each_member's_sign": {"agree": 3, "disagree": 0}, "on_each_pair's_order": {"agree": 2, "disagree": 0, "too_close_to_tell": 1}}, "all methods": {"on_each_member's_sign": {"agree": 3, "disagree": 0}, "on_each_pair's_order": {"agree": 2, "disagree": 0, "too_close_to_tell": 1}}, "HSE06-D3(BJ) against r²SCAN+rVV10": {"on_each_member's_sign": {"agree": 3, "disagree": 0}, "on_each_pair's_order": {"agree": 2, "disagree": 0, "too_close_to_tell": 1}, "mean_difference": 0.0367, "mean_absolute_difference_as_percent_of_the_mean_size": 3.6, "mean_absolute_difference_in_changes_between_members_as_percent_of_their_mean_size": 6.0}, "rev-vdW-DF2 against r²SCAN+rVV10": {"on_each_member's_sign": {"agree": 3, "disagree": 0}, "on_each_pair's_order": {"agree": 2, "disagree": 0, "too_close_to_tell": 1}, "mean_difference": 0.0433, "mean_absolute_difference_as_percent_of_the_mean_size": 4.2, "mean_absolute_difference_in_changes_between_members_as_percent_of_their_mean_size": 8.3}, "RPBE against r²SCAN+rVV10": {"on_each_member's_sign": {"agree": 3, "disagree": 0}, "on_each_pair's_order": {"agree": 2, "disagree": 0, "too_close_to_tell": 1}, "mean_difference": 0.507, "mean_absolute_difference_as_percent_of_the_mean_size": 49.2, "mean_absolute_difference_in_changes_between_members_as_percent_of_their_mean_size": 66.7}}}, {"quantity": "the reaction energy, in eV", "methods_and_checks": ["Plane-wave PAW DFT on slabs in VASP 6.6.1, with no zero-point terms. A learned potential proposed the structures, r²SCAN+rVV10 converged them, and any other method is a single point on those. Where 17 saddles from the same search were set against experiments, mostly for small molecules on silicon and metals, r²SCAN+rVV10's energy from the gas was off by 0.38 eV on average (70% of their mean size), and too low in 16. Against seven measured activation energies of eliminations from silanes, halodisilanes and germanes in the gas, r²SCAN+rVV10 with zero-point terms was off by 0.18 eV on average (8%), and missed our mark on the changes between like reactions (0.28 eV off, or about 100% of their mean size). On those molecules ωB97M-V (7%) and CCSD(T) (5%) met our marks. The highest step of one atom's removal didn't predict the measured activation energies of eight whole etches of Si and SiO₂, and missed our mark. Three of those, all by halogens or their atoms, had a stage for which no path to a stable product was found, and the other five were off by 0.8 eV on average (about 80%). These checks, and any counts of repeated searches, are from calculations in our DFT code, another code. The quickest 26 of 28 steps that were searched afresh in both codes had the same sort of outcome, though in one a search found only a part of the path. Their r²SCAN+rVV10 barriers and other energies differed by a mean 0.018 eV (under 2%), and by at most 0.05 eV but for two reaction energies (0.13 and 0.28 eV), whose searches probably found different products. The other 2 weren't compared. RPBE has no dispersion term, so can put a state that dispersion binds, as it does a large adsorbed molecule, far too high. The methods' agreement is therefore also counted without it. A relay comes back unchanged, so it can't change this energy. Any differences here only show which forms of the surface and the product each case's search found."], "members": [{"member": "H₂O", "note": "Its own record lists a doubt. Its path starts after some of the surface's atoms have changed their bonds, whose barrier wasn't calculated. It's to the lowest product found. The path's own is +0.33 eV in r²SCAN+rVV10.", "r²SCAN+rVV10": -0.21, "HSE06-D3(BJ)": -0.17, "rev-vdW-DF2": -0.22, "RPBE": -0.25}, {"member": "a group of the surface", "note": "Its own record lists a doubt. It's to the lowest product found. The path's own is +0.31 eV in r²SCAN+rVV10.", "r²SCAN+rVV10": -0.21, "HSE06-D3(BJ)": -0.16, "rev-vdW-DF2": -0.22, "RPBE": -0.25}, {"member": "none", "note": "Its own record lists a doubt. It's to the lowest product found. The path's own is +0.23 eV in r²SCAN+rVV10.", "r²SCAN+rVV10": -0.21, "HSE06-D3(BJ)": -0.16, "rev-vdW-DF2": -0.22, "RPBE": -0.25}], "agreement": {"margin": 0.03, "all methods but RPBE": {"on_each_member's_sign": {"agree": 3, "disagree": 0}, "on_each_pair's_order": {"agree": 0, "disagree": 0, "too_close_to_tell": 3}}, "all methods": {"on_each_member's_sign": {"agree": 3, "disagree": 0}, "on_each_pair's_order": {"agree": 0, "disagree": 0, "too_close_to_tell": 3}}, "HSE06-D3(BJ) against r²SCAN+rVV10": {"on_each_member's_sign": {"agree": 3, "disagree": 0}, "on_each_pair's_order": {"agree": 0, "disagree": 0, "too_close_to_tell": 3}, "mean_difference": 0.0467, "mean_absolute_difference_as_percent_of_the_mean_size": 22.2, "mean_absolute_difference_in_changes_between_members_as_percent_of_their_mean_size": null}, "rev-vdW-DF2 against r²SCAN+rVV10": {"on_each_member's_sign": {"agree": 3, "disagree": 0}, "on_each_pair's_order": {"agree": 0, "disagree": 0, "too_close_to_tell": 3}, "mean_difference": -0.01, "mean_absolute_difference_as_percent_of_the_mean_size": 4.8, "mean_absolute_difference_in_changes_between_members_as_percent_of_their_mean_size": null}, "RPBE against r²SCAN+rVV10": {"on_each_member's_sign": {"agree": 3, "disagree": 0}, "on_each_pair's_order": {"agree": 0, "disagree": 0, "too_close_to_tell": 3}, "mean_difference": -0.04, "mean_absolute_difference_as_percent_of_the_mean_size": 19.0, "mean_absolute_difference_in_changes_between_members_as_percent_of_their_mean_size": null}}}]}